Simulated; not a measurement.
{"formula": "RbLiPb2Br6", "space_group": "R3", "property": "effective masses", "method": {"name": "r²SCAN+rVV10 without spin–orbit coupling or phonons, as the bare bands' conductivity masses, averaged over each edge's carriers at 300 K", "program": "The DFT code and BoltzTraP2 26.3.1", "known_error": "Without spin–orbit coupling, masses in compounds of Tl, Pb, Bi, Po or At can be far off, and in our tests on two lead chalcogenides were about four times the measured ones or more."}, "notes": ["A carrier's mass is the harmonic mean over directions.", "The distance to the next band is the least at one k-point, among the states within 0.1 eV of the edge.", "Spin–orbit coupling on its heavy atoms can change the masses markedly.", "Coordinates of k are in the reciprocal axes of the conventional cell.", "The remaining notes are on the crystal's structure and ground state.", "Without spin–orbit coupling, the gap in r²SCAN+rVV10 of a halide of Tl or Pb is typically about 10% too narrow.", "With spin–orbit coupling a gap in r²SCAN+rVV10 is usually too narrow, so it needn't be nearer the real one than the gap without."], "values": {"electron_mass_mₑ": 0.8, "electron_masses_by_direction_mₑ": {"in the ab plane": 0.95, "along c": 0.6}, "electron_density_of_states_mass_mₑ": 2.6, "effective_density_of_conduction_states_at_300_K_per_cm3": 1e+20, "conduction_bottom_at": "near k = (0.23, −0.16, 0.52)", "distance_to_the_next_conduction_band_eV": 0.09, "hole_mass_mₑ": 0.69, "hole_masses_by_direction_mₑ": {"in the ab plane": 0.72, "along c": 0.64}, "hole_density_of_states_mass_mₑ": 0.65, "effective_density_of_valence_states_at_300_K_per_cm3": 1.3e+19, "valence_top_at": "Γ", "distance_to_the_next_valence_band_eV": 0.81}, "structure": {"cell": {"a": 7.63, "c": 20.463}, "sites": [["Rb", "3a", 0, 0, 0], ["Li", "3a", 0, 0, 0.4757], ["Pb", "3a", 0, 0, 0.2822], ["Pb", "3a", 0, 0, 0.7984], ["Br", "9b", 0.0115, 0.3567, 0.2157], ["Br", "9b", 0.0279, 0.6118, 0.0548]], "relaxed_in": "r²SCAN+rVV10", "starting_structure": "a calculated one from the Alexandria database"}, "ground_state": {"method": "r²SCAN+rVV10", "program": "dft", "energy_above_hull_meV_per_atom": 78, "magnetic_order": "none"}, "run_times": {"this_property": ["r²SCAN+rVV10 single point with band energies, 2 runs (10 atoms, 3×3×3 k-mesh): 7 s (bands at 1 k-point) and 16 s (bands at 35 k-points) on 4 vCPUs (Intel Xeon).", "r²SCAN+rVV10 single point with band energies, 5 runs (10 atoms, 3×3×3 k-mesh): from 4 s (bands at 43 k-points) to 20 s (bands at 263 k-points) on 16 vCPUs, summing to 55 s.", "BoltzTraP2, band interpolation and Boltzmann transport (10 atoms, 4 bands, 563 irreducible k-points): 16 s on 4 vCPUs (AMD EPYC).", "Together these used 17 vCPU-minutes."]}}